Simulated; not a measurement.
{"property": "capture of carriers at a defect's level", "host": "orthorhombic Si₂N₂O", "formula": "Si2N2O", "space_group": "Cmc2_1", "defect": "Bi on a site of Si", "symbol": "Bi_Si", "level": "(0/-1)", "series": ["Capture at the levels of Bi_Si in orthorhombic Si₂N₂O", "Capture at the (0/-1) level of Bi_Si in orthorhombic Si₂N₂O, alone and with a neighbouring defect", "Capture at the (0/-1) level of defects on a site of Si in orthorhombic Si₂N₂O", "Capture at the (0/-1) level of Bi on a cation's site, in several hosts"], "method": "Every value is calculated by DFT, and not measured, in our plane-wave PAW DFT code. Each is under its method's name: the screened hybrid HSE06; DD-r²SCAN, which is r²SCAN with a share of 1/ε∞ = 0.311 of unscreened exact exchange; the middle-range hybrid HISS; or plain r²SCAN, whose gap is too narrow. The cell has 160 sites, on r²SCAN's lattice, with one mean-value k-point and smooth cutoffs centred on 510 eV (HSE06 and HISS) and 540 eV (DD-r²SCAN and r²SCAN). Each charge's start came from a search of many sites, shapes and spins in r²SCAN and HSE06. HSE06 relaxed those starts. To find two states that a downhill path joins, one charge's structure is then given the other charge and relaxed. Each method relaxed both states at those spins, and followed each along the line through the minima, with closed shells kept unpolarised. Lower electronic states were searched for at both minima's structures, and not at the other points. The points take a looser SCF tolerance than the default, which moved a test's energy by under 0.2 meV. Where the carrier leaves its orbital on the defect, the difference of the two curves is extended as a straight line. Levels have Kumagai and Oba's correction (Phys. Rev. B 89, 195205), and count from that method's own band edges. The ions beyond the cell are added, as a second vibration that a point charge displaces, to the relaxation energies, Huang–Rhys factors, light, barriers and cross-sections. Cross-sections follow Alkauskas, Yan and Van de Walle (Phys. Rev. B 90, 075202), on each method's anharmonic curves. All take HSE06's electron–phonon coupling with the bands within 26 meV of the edge, uncorrected for the cell's charge, and a point charge's Sommerfeld factor at HSE06's harmonic mean mass. That analysis is by our own code. There is no spin–orbit coupling, dispersion term, vibrational entropy or narrowing of the gap by vibrations.", "lab_check": {"result": "This kind missed most of the marks that were set before it was compared with measurements. Only its levels passed. The figures are HSE06's, mostly for Si, Ge and GaN, and no gate oxide or silicon nitride was checked.", "levels": "Passed in HSE06 and DD-r²SCAN, and missed in the other two. 55 of 57 were found, and missed by 0.13 eV on average (10% of the gap), and by up to 0.67. DD-r²SCAN's missed by 0.13, HISS's by 0.18 and r²SCAN's by 0.28. Differences within a host missed by 0.14 eV, which is 90% of their mean size, though those over 0.2 eV had the right sign in 93% of pairs. The only three in oxides (Ga₂O₃ and ZnO) were all about 0.4 eV too shallow (34 to 71% of their depth). HSE06's gaps of GaN and AlN are 8% too narrow, and the other hybrids' 5 to 16% too wide. Oxides' gaps may be further off.", "relaxation_energies": "Missed. 20 were too large by 0.17 eV on average (53% of the measured mean), as an offset and not a factor, and the other hybrids' were larger still. In GaN about 0.07 eV of that comes from how the measured ones are defined. Changes within a host were good to 28%, and those over 0.1 eV had the right sign in 96% of pairs. Ten phonon energies were 37% too low, largely as they leave out the ions beyond the cell.", "light": "Missed. All 16 energies were too low, by 0.45 eV on average (17%; DD-r²SCAN's missed by 12% and HISS's by 11%) and by up to 1.3 in ZnO, though changes over 0.2 eV within a host all had the right sign. Ten widths in GaN were within 11% on average, but their order was unreliable.", "cross_sections": "Missed badly. 30 of 44 got a value. The 16 that release under three times their relaxation energy were off by a median factor of 10, and by up to 10⁵. The other 14 were off by a median factor of about 6,000, and by up to 10¹⁰ or more, nearly all too low, as were all 7 at attractive centres.", "barriers": "Missed. The cross-sections' own had a value for only 11, which missed by 0.02 eV on average, or as much as their size. Of the 16 classical barriers on the curves, 8 were under 0.1 eV, and the rest were 0.12 to 2.3 eV. So a high barrier or a small cross-section here doesn't show that the real capture is slow."}, "known_error": "A random sample, of 69 levels of 25 defects, was repeated in HSE06 in a cell about twice as large, at one k-point. In gaps over 2 eV the levels moved by 0.3% of the gap on average, the relaxation energies by 1.5% of their mean and the barriers by 5% of theirs. In narrower gaps those were 1.3%, 7% and 27%, the last mostly in a few cases. Cross-sections typically moved under twofold, but at worst by over 10⁵ (in Ge). By the later, fuller set of those repeats, about one in nine distances between the minima, and one in seven Huang–Rhys factors, moved by 10% or more. Searching 26 crossings in all coordinates changed their barriers by about 20% of their mean, and lowered 5 by over 0.1 eV. In a small cell, VASP's HSE06 repeated 172 sums of the two relaxation energies to 0.3% of their mean in the wider gaps, and to 0.5% in the narrower. In one more it ended in another electronic state, and was 55% higher. A barrier that rests on an extended curve is rough. Searching 47 defects again, with three times the random moves, found a state that was over 0.1 eV lower at 5 of their 154 stable charges (3%), all in oxides.", "definitions": "Q is the mass-weighted distance along the straight line from the higher charge's minimum (x = 0) to the lower's (x = 1). A charge's relaxation energy is its energy at the other's structure above its own minimum. Its phonon energy is from the cell's curvature along Q about that minimum, and its Huang–Rhys factor counts the phonons in its relaxation. A barrier on the curves is the least classical energy at which the two states meet, with the carrier at its band's edge. Tunnelling or a crossing off the line can make a real activation energy far lower, and a repulsive centre's field adds to it. Marcus's is (released − λ)²/4λ, for the mean relaxation energy λ, where the two are within twofold. A capture is inverted if it releases more than the final charge's relaxation energy. Light's energies are vertical ones, between the level and that band's edge. They're given where they lie in the gap and both charges keep the carrier on the defect, and don't show that it glows. A width is at half height, for a Gaussian. It takes one vibration along the line for all those in the cell, and so is narrower than they would give wherever soft and stiff ones both take part. A cross-section is for direct capture by many phonons alone, into one final structure, and is the coefficient over √(3kT/m), with the density-of-states mass. It leaves out capture through excited or hydrogen-like states, other vibrations, Auger capture and light, so a real one can be far larger. The carrier is taken to be in its band, though many oxides trap holes by themselves. A host's atom between the sites, with an empty site beside it, has sometimes just swung aside by about 1 Å, with its bonds whole. A small v is a vacancy.", "band_gap_eV": {"HSE06": 6.6, "DD-r²SCAN": 8.05, "HISS": 7.43, "r²SCAN": 5.63}, "level_above_valence_band_eV": {"HSE06": 2.48, "DD-r²SCAN": 3.34, "HISS": 2.96, "r²SCAN": 1.87}, "distance_between_the_minima_u½Å": {"HSE06": 4.98, "DD-r²SCAN": 4.71, "HISS": 4.61, "r²SCAN": 5.07}, "longest_move_of_an_atom_Å": {"HSE06": 0.53, "DD-r²SCAN": 0.47, "HISS": 0.47, "r²SCAN": 0.54}, "part_of_each_relaxation_energy_from_ions_beyond_the_cell_eV": 0.24, "states": [{"charge": 0, "net_spin_μB": 1, "structure_in_HSE06": "One Bi lies 0.36 Å from a 4-fold site of Si, with 1 O at 2.10 Å and 3 N at 2.10 to 2.12 Å.", "relaxation_energy_eV": {"HSE06": 1.07, "DD-r²SCAN": 1.14, "HISS": 1.16, "r²SCAN": 0.97}, "phonon_energy_meV": {"HSE06": 16, "DD-r²SCAN": 17, "HISS": 18, "r²SCAN": 16}, "Huang_Rhys_factor": {"HSE06": 53.0, "DD-r²SCAN": 54.0, "HISS": 54.0, "r²SCAN": 48.0}}, {"charge": -1, "net_spin_μB": 0, "structure_in_HSE06": "One O lies between the sites, with 1 Si at 1.60 Å and 1 Bi at 2.17 Å. One Bi lies 0.61 Å from a 4-fold site of Si, with 3 N at 2.16 to 2.24 Å and 1 O at 2.17 Å. A 2-fold site of O is empty, 1.03 Å from the O and 1.23 Å from the Bi. Those two atoms are 2.17 Å apart.", "relaxation_energy_eV": {"HSE06": 1.13, "DD-r²SCAN": 1.21, "HISS": 1.24, "r²SCAN": 1.04}, "phonon_energy_meV": {"HSE06": 22, "DD-r²SCAN": 23, "HISS": 24, "r²SCAN": 21}, "Huang_Rhys_factor": {"HSE06": 42.0, "DD-r²SCAN": 43.0, "HISS": 44.0, "r²SCAN": 39.0}}], "electron_capture": {"reaction": "Bi_Si(0) + e⁻ → Bi_Si(-1)", "centre": "neutral", "energy_released_eV": {"HSE06": 4.11, "DD-r²SCAN": 4.71, "HISS": 4.47, "r²SCAN": 3.75}, "barrier_on_the_curves_eV": {"HSE06": "not found, as the level stops moving", "DD-r²SCAN": "not found, as the level stops moving", "HISS": "not found, as the level stops moving", "r²SCAN": "not found, as the level stops moving"}, "Marcus's_barrier_eV": {"HSE06": 2.07, "DD-r²SCAN": "over 2.5", "HISS": 2.22, "r²SCAN": 1.88}, "emitted_light_eV": {"HSE06": 2.98, "DD-r²SCAN": 3.5, "HISS": 3.23, "r²SCAN": 2.71}, "its_width_at_0_K_eV": {"HSE06": 0.47, "DD-r²SCAN": 0.49, "HISS": 0.5, "r²SCAN": 0.46}, "absorbed_light_that_frees_the_carrier_eV": {"HSE06": 5.18, "DD-r²SCAN": 5.85, "HISS": 5.64, "r²SCAN": 4.72}, "no_cross_section": "The curves give none."}, "hole_capture": {"reaction": "Bi_Si(-1) + h⁺ → Bi_Si(0)", "centre": "attractive", "energy_released_eV": {"HSE06": 2.48, "DD-r²SCAN": 3.34, "HISS": 2.96, "r²SCAN": 1.87}, "barrier_rests_on_an_extended_curve_in": "DD-r²SCAN", "Marcus's_barrier_eV": {"HSE06": 0.44, "DD-r²SCAN": 0.99, "HISS": 0.64, "r²SCAN": 0.19}, "emitted_light_eV": {"HSE06": 1.42, "DD-r²SCAN": 2.19, "HISS": 1.79, "r²SCAN": 0.91}, "its_width_at_0_K_eV": {"HSE06": 0.49, "DD-r²SCAN": 0.51, "HISS": 0.52, "r²SCAN": 0.48}, "absorbed_light_that_frees_the_carrier_eV": {"HSE06": 3.62, "DD-r²SCAN": 4.54, "HISS": 4.2, "r²SCAN": 2.91}, "doubts_on_the_cross_section": "With the coupling at Bi_Si(-1) instead, HSE06 gives 2.9e-18 cm². An attractive centre often captures much faster through its hydrogen-like states.", "direct_multiphonon_cross_section_at_300_K_cm²": {"HSE06": 3.1e-17, "DD-r²SCAN": 7.4e-22, "HISS": 3.4e-19, "r²SCAN": 8e-15}, "its_range_among_the_hybrids_in_decades": 4.6, "in_HSE06": {"coupling_eV_per_u½Å": 0.024, "coupling_taken_at": "Bi_Si(0)", "Sommerfeld_factor_at_300_K": 41.0, "coefficient_at_300_K_cm³_per_s": 2.4e-10, "cross_section_cm²": {"150 K": 2.3e-17, "450 K": 5.7e-17}, "its_activation_energy_near_300_K_eV": 0.03}}, "agreement_between_methods": {"the_level_lies": {"in the gap's lower half": "HSE06, DD-r²SCAN, HISS and r²SCAN"}, "the_electron's_capture_is": {"inverted": "HSE06, DD-r²SCAN, HISS and r²SCAN"}, "the_hole's_capture_is": {"inverted": "HSE06, DD-r²SCAN, HISS and r²SCAN"}, "range_of_λ_among_the_hybrids_as_percent_of_its_mean": 9}, "atoms_in_HSE06": {"orbital_that_takes_the_carrier": "By Löwdin's projections at x = 0.4 and one k-point, which can make like atoms differ, it has 30% on Bi1 (mostly s), 24% on O1 (mostly p), 23% on N2 (mostly p) and 8% on N1 (mostly p), and 1% on the half of the atoms that is furthest from the defect.", "bonds_and_near_distances_that_change_most_Å_from_0_to_-1": ["N3–Bi1 2.115 → 2.245", "N2–Bi1 2.106 → 2.199", "O1–Bi1 2.099 → 2.169", "N1–Bi1 2.097 → 2.162", "Si1–N2 1.685 → 1.646", "N2–Si2 1.680 → 1.644"], "columns": "atom | place at x = 0, in Å from the defect's middle | move to x = 1, in Å | moments at x = 0 and 1, in μB | Bader charges likewise", "nearest_atoms": ["Bi1 | 0.00 0.00 0.00 | 0.11 0.21 -0.12 | 0.22 0.00 | 1.99 1.79", "N1 | -1.48 1.19 0.90 | -0.05 0.00 0.00 | 0.08 0.00 | -2.10 -2.17", "O1 | 1.82 0.61 0.84 | 0.03 -0.41 0.34 | 0.28 0.00 | -1.38 -1.55", "N2 | -0.85 -0.38 -1.89 | -0.18 -0.08 0.01 | 0.20 0.00 | -2.06 -2.24", "N3 | -0.65 -1.81 0.88 | 0.07 0.10 -0.07 | 0.06 0.00 | -2.11 -2.18", "Si1 | -0.34 -1.88 -2.46 | -0.05 0.01 0.01 | 0.01 0.00 | 3.24 3.24", "Si2 | -1.69 0.96 -2.45 | -0.05 -0.05 0.00 | 0.02 0.00 | 3.24 3.24"]}, "curves_in_HSE06": {"columns": "x | Q in u½Å | the cell's energy in eV above its own minimum, of Bi_Si(0) | of Bi_Si(-1). Brackets mark a point that the curve leaves out, as one charge's electrons are changing their state there or before it, and a dash one that wasn't obtained.", "points": ["-1.45 | -7.21 | 2.605 | 4.209", "-1.12 | -5.57 | 1.427 | 2.997", "-0.80 | -4.00 | 0.657 | 2.152", "-0.43 | -2.16 | 0.165 | 1.475", "0.00 | 0.00 | 0.000 | 0.890", "0.20 | 1.00 | 0.030 | 0.642", "0.40 | 1.99 | 0.120 | 0.405", "0.60 | 2.99 | 0.276 | 0.200", "0.80 | 3.99 | 0.507 | 0.055", "1.00 | 4.98 | 0.825 | 0.000", "1.33 | 6.61 | 1.542 | 0.173", "1.60 | 7.98 | 2.328 | 0.616", "1.89 | 9.43 | (3.312) | 1.405", "2.20 | 10.96 | – | 2.600"]}, "host_crystal": {"primitive_cell_Å": ["0.0000 0.0000 4.8559", "4.4423 2.7505 0.0000", "-4.4423 2.7505 0.0000"], "supercell_matrix": [[-2, 2, 1], [-2, -2, -1], [0, -2, 1]], "nearest_image_Å": 13.5, "means_over_directions_in_r²SCAN": {"optical_permittivity": 3.21, "static_permittivity": 5.98, "mean_longitudinal_optical_phonon_meV": 130}, "masses_of_one_band_and_valley_in_HSE06": {"electron": {"density_of_states": 0.46, "harmonic_mean": 0.46}, "hole": {"density_of_states": 2.3, "harmonic_mean": 2.3}}}, "notes_on_the_results": {"notes_with_values_in_HSE06_unless_they_name_another_method": ["In HSE06, DD-r²SCAN, HISS and r²SCAN the level stops moving along the line before it reaches the conduction band. An excited state, which an extended curve may follow, or other motions could still take it there, so this doesn't show that electrons are captured slowly."]}, "run_times": ["HSE06 relaxation and search for lower electronic states in our DFT code, 3 runs (160 atoms): 17 to 22 s each on one H100.", "HSE06 in our DFT code: both charges' relaxations, the points of both curves, and the searches for lower electronic states (160 atoms): 147 s on one H100.", "HSE06 relaxation of the perfect supercell, and band edges in the primitive cell, in our DFT code (160 atoms): 15 s on one H200.", "HSE06 electron–phonon couplings with the band edges in our DFT code (160 atoms): 111 s on one H100.", "DD-r²SCAN in our DFT code: both charges' relaxations, the points of both curves, and the searches for lower electronic states (160 atoms): 250 s on one H100.", "DD-r²SCAN relaxation of the perfect supercell, and band edges in the primitive cell, in our DFT code (160 atoms): 26 s on one H200.", "HISS in our DFT code: both charges' relaxations, the points of both curves, and the searches for lower electronic states (160 atoms): 182 s on one H100.", "HISS relaxation of the perfect supercell, and band edges in the primitive cell, in our DFT code (160 atoms): 36 s on one H200.", "r²SCAN in our DFT code: both charges' relaxations, the points of both curves, and the searches for lower electronic states (160 atoms): 678 s on 32 vCPUs (AMD EPYC 9755).", "r²SCAN relaxation of the perfect supercell, and band edges in the primitive cell, in our DFT code (160 atoms): 18 s on 32 vCPUs (AMD EPYC)."]}